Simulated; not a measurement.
{"material": "HfO2 with Y on 18.8% of the cation sites and compensating vacancies on 4.69% of the O sites, stress-free", "wanted": "its permittivity, stiffness and piezoelectric constants", "series": ["Fluorite oxides with 6 Y on cation sites and 3 anion vacancies, in a cell of 32 formula units, stress-free: the host changes", "HfO2 with 6 X on cation sites and 3 anion vacancies, in a cell of 32 formula units, stress-free: the element X changes", "HfO2 with 2n Y on cation sites and n anion vacancies, in a cell of 32 formula units, stress-free: the number n changes"], "method": "Plane-wave PAW DFT in our DFT code, at 0 K, in a neutral periodic cell of 32 formula units, Hf26Y6O61, with a smooth cutoff centred at 570 eV (510 in HSE06). Structures were searched with the learned potential PET-MAD, and relaxed on the forces of r²SCAN+rVV10. The cations are in one fixed quasi-random arrangement. Vacancies and guest anions are on the lowest sites that a search of each stress-free phase found. The search for the tetragonal phase leans against forms in which Hf and Zr lose their eighth bond, so such a form can lie lower. The cell's edges are relaxed and its angles held, but for the monoclinic one. Values in r²SCAN, PBEsol, LDA and HSE06 are each relaxed again in that functional, on its own lattice. Gaps are between the last filled and the first empty level on four k-points that include Γ, after a search for lower electronic states. Optical permittivities and Born charges are by perturbation theory, on k-points that our DFT code refines. The ions' harmonic response, the stiffness and the Berry phases are by finite differences on the k-point (¼, ¼, ¼), and in HSE06 on those four points.", "definitions": "Permittivities are relative and at fixed strain, stiffnesses are at fixed field, and piezoelectric constants are the proper ones. All are those of one domain, with no part from moving walls, hopping defects or a change of phase. Axes 1, 2 and 3 are x, y and z, which lie along or near each cell's a, b and c. In the polar phase a is the long axis, and c points along the polarisation as counted from the fluorite structure. The tetragonal phase has a cell like the fluorite's, and its fourfold axis is that of its largest shift, which is usually a. d33f is along c, with the plane across it clamped. A mean is a third of the trace. The effective polar frequency is that at which one vibration with all the Born charges' strength would give the ions' part of the permittivity. The shifts are means along axis 3, for a field or a strain along it, and linearity is tested only there. Coordinations are Hoppe's effective ones.", "known_errors": ["Mean errors of r²SCAN+rVV10 against measurements at room temperature, with marks that were set beforehand: monoclinic and polar fluorites' static permittivity, 17% on 4 values (mark 25%); bulk yttria-stabilised zirconia's static permittivity, 21% on 4 values (mark 20%) and 44% on 1 change with doping, which misses; doped tetragonal and cubic films' static permittivity, 41% on 6 values (mark 25%), which misses; yttria-stabilised zirconia's optical permittivity, 9% on 1 value (mark 10%).", "For HfO2 and its alloys alone, the sizes were off by these amounts: static permittivity −31 to +145% (8 values).", "For ZrO2 and its alloys alone, the sizes were off by these amounts: static permittivity −11 to +27% (6 values); optical permittivity +9% (1 value).", "Laboratories differ by up to about half on these permittivities. Stiffnesses, piezoelectric constants, strained films and uncompensated vacancies weren't checked against measurements.", "Against denser k-meshes, in one or two doped cells, the semilocal permittivities, stiffnesses and e33 moved by 0.2% at most, and the shears' e by under 2%, but the one k-point splits tetragonal HfO2's two equal principal values by up to 6%.", "In 16 polar cells VASP, along our DFT code's patterns of shifts, differed on average by 2.9% in the ions' part of ε33, 3.7% in e33 and 0.6% in C33.", "In 3 doped hafnias, the standard deviation between two or three quasi-random arrangements was 0 to 2% in the monoclinic phase's mean static permittivity, 1 to 5% in the polar one's, 18 to 39% in the tetragonal one's and 7 to 43% in e33.", "In 5 doped zirconias, the standard deviation between two or three quasi-random arrangements was 0 to 1% in the monoclinic phase's mean static permittivity, 1 to 10% in the polar one's, 2 to 7% in the tetragonal one's and 3 to 32% in e33."], "doubts": ["Some of these results are doubtful; see the notes after them."], "phases": {"polar orthorhombic (Pca2₁)": {"mean_static_permittivity": {"r²SCAN+rVV10": 24.3, "r²SCAN": 24.5, "PBEsol": 27.2, "HSE06": 24.0}, "static_permittivity_11_22_33": {"r²SCAN+rVV10": [20.6, 23.3, 29.1], "r²SCAN": [21.1, 24.1, 28.4], "PBEsol": [22.2, 25.4, 33.9], "HSE06": [20.3, 23.2, 28.6]}, "mean_optical_permittivity": {"r²SCAN+rVV10": 4.54, "r²SCAN": 4.51, "PBEsol": 4.92, "HSE06": 4.24}, "e33_C_per_m2": {"r²SCAN+rVV10": -0.14, "r²SCAN": -0.11, "PBEsol": 0.11, "HSE06": -0.02}, "e31_C_per_m2": {"r²SCAN+rVV10": 0.58, "r²SCAN": 0.18, "PBEsol": 1.14, "HSE06": 0.3}, "e32_C_per_m2": {"r²SCAN+rVV10": -0.04, "r²SCAN": -0.17, "PBEsol": 0.28, "HSE06": -0.07}, "e15_C_per_m2": {"r²SCAN+rVV10": 0.28, "r²SCAN": 0.22, "PBEsol": 0.33, "HSE06": 0.22}, "e24_C_per_m2": {"r²SCAN+rVV10": 0.64, "r²SCAN": 0.64, "PBEsol": 0.71, "HSE06": 0.59}, "d33_pm_per_V": {"r²SCAN+rVV10": -0.9, "r²SCAN": -0.4, "PBEsol": -0.9, "HSE06": -0.3}, "d31_pm_per_V": {"r²SCAN+rVV10": 2.2, "r²SCAN": 0.8, "PBEsol": 4.1, "HSE06": 1.1}, "d32_pm_per_V": {"r²SCAN+rVV10": -0.5, "r²SCAN": -0.6, "PBEsol": -0.1, "HSE06": -0.5}, "d15_pm_per_V": {"r²SCAN+rVV10": 4.5, "r²SCAN": 3.7, "PBEsol": 5.9, "HSE06": 3.9}, "d24_pm_per_V": {"r²SCAN+rVV10": 8.5, "r²SCAN": 8.8, "PBEsol": 10.3, "HSE06": 8.0}, "d33f_pm_per_V": {"r²SCAN+rVV10": -0.37, "r²SCAN": -0.29, "PBEsol": 0.27, "HSE06": -0.06}, "C11_C22_C33_GPa": {"r²SCAN+rVV10": [354, 408, 406], "r²SCAN": [342, 400, 399], "PBEsol": [329, 389, 390], "HSE06": [337, 403, 403]}, "C23_C13_C12_GPa": {"r²SCAN+rVV10": [137, 118, 129], "r²SCAN": [132, 110, 123], "PBEsol": [131, 111, 119], "HSE06": [129, 104, 117]}, "C44_C55_C66_GPa": {"r²SCAN+rVV10": [76, 64, 85], "r²SCAN": [75, 61, 82], "PBEsol": [70, 57, 80], "HSE06": [76, 59, 81]}, "Hill_bulk_and_shear_moduli_GPa": {"r²SCAN+rVV10": [214, 93], "r²SCAN": [207, 91], "PBEsol": [202, 87], "HSE06": [203, 91]}, "gap_eV": {"r²SCAN+rVV10": 4.39, "r²SCAN": 4.44, "PBEsol": 3.93, "HSE06": 5.56}, "lattice_constants_A": {"r²SCAN+rVV10": [5.206, 5.096, 5.12], "r²SCAN": [5.223, 5.107, 5.133], "PBEsol": [5.199, 5.092, 5.116], "HSE06": [5.219, 5.108, 5.132]}, "no_value": {"LDA": "It relaxed to a structure nearer to the tetragonal phase. It ended 0.29 Å rms from the pure tetragonal phase, with 0 atoms over 0.7 Å from its sites, and 25% of the way to the polar phase."}, "what_explains_them_in_r²SCAN+rVV10": {"volume_per_cation_site_A3": 33.96, "density_g_per_cm3": 9.398, "by_element": {"Y": {"coordination": 7.0, "bond_A": 2.3, "bader_charge_e": 2.25, "mean_born_charge_e": 3.94, "shift_against_O_pm_per_MV_per_cm": 1.48, "shift_against_O_pm_per_percent_of_strain": -0.57}, "Hf": {"coordination": 6.5, "bond_A": 2.127, "bader_charge_e": 2.72, "mean_born_charge_e": 5.11, "shift_against_O_pm_per_MV_per_cm": 1.12, "shift_against_O_pm_per_percent_of_strain": -0.17}, "O": {"coordination": 3.4, "bond_A": 2.149, "bader_charge_e": -1.38, "mean_born_charge_e": -2.57}}, "largest_shear_stress_that_the_held_shape_leaves_GPa": 1.8, "anions'_mean_polar_shift_A": 0.167, "vacancies'_and_guest_anions'_sites": [{"what": "anion vacancy", "bonded_sites": ["Hf", "Y", "Y"], "nearest_dopant_A": 2.0, "nearest_vacancy_A": 6.4}, {"what": "anion vacancy", "bonded_sites": ["Hf", "Hf", "Hf"], "nearest_dopant_A": 4.2, "nearest_vacancy_A": 3.0}, {"what": "anion vacancy", "bonded_sites": ["Hf", "Hf", "Hf"], "nearest_dopant_A": 3.7, "nearest_vacancy_A": 3.0}], "effective_polar_frequency_per_cm": 269, "ions'_part_of_the_permittivity_33": {"linear": 24.5, "between fields of ±1 MV/cm": 25.7}, "with_the_ions_clamped": {"e33_C_per_m2": 0.36, "C33_GPa": 440}, "ions'_part_of_e33_C_per_m2": {"linear": -0.5, "between strains of ±0.5%": -0.51}}}, "tetragonal (P4₂/nmc)": {"mean_static_permittivity": {"r²SCAN+rVV10": 29.0, "r²SCAN": 28.9, "PBEsol": 31.5, "LDA": 29.4, "HSE06": 28.3}, "static_permittivity's_principal_values": {"r²SCAN+rVV10": [24.9, 26.2, 35.8], "r²SCAN": [25.8, 26.9, 34.1], "PBEsol": [26.5, 28.5, 39.5], "LDA": [24.6, 29.8, 33.7], "HSE06": [24.6, 25.6, 34.7]}, "mean_optical_permittivity": {"r²SCAN+rVV10": 4.58, "r²SCAN": 4.55, "PBEsol": 4.97, "LDA": 4.99, "HSE06": 4.28}, "Hill_bulk_and_shear_moduli_GPa": {"r²SCAN+rVV10": [207, 83]}, "gap_eV": {"r²SCAN+rVV10": 4.69, "r²SCAN": 4.73, "PBEsol": 4.15, "LDA": 4.1, "HSE06": 5.9}, "lattice_constants_A": {"r²SCAN+rVV10": [5.138, 5.115, 5.106], "r²SCAN": [5.155, 5.127, 5.12], "PBEsol": [5.133, 5.111, 5.101], "LDA": [5.082, 5.069, 5.056], "HSE06": [5.149, 5.126, 5.118]}, "share_of_Hf_and_Zr_with_eight_bonds_of_those_that_vacancies_allow": {"r²SCAN+rVV10": 0.49, "r²SCAN": 0.43, "PBEsol": 0.49, "LDA": 0.49, "HSE06": 0.49}, "note": "In r²SCAN+rVV10 it's nearer to the cubic phase than to the tetragonal one.", "what_explains_them_in_r²SCAN+rVV10": {"volume_per_cation_site_A3": 33.55, "density_g_per_cm3": 9.512, "by_element": {"Y": {"coordination": 7.1, "bond_A": 2.314, "bader_charge_e": 2.26, "mean_born_charge_e": 3.94, "shift_against_O_pm_per_MV_per_cm": 1.38}, "Hf": {"coordination": 6.7, "bond_A": 2.136, "bader_charge_e": 2.73, "mean_born_charge_e": 5.19, "shift_against_O_pm_per_MV_per_cm": 1.39}, "O": {"coordination": 3.5, "bond_A": 2.158, "bader_charge_e": -1.38, "mean_born_charge_e": -2.6}}, "largest_shear_stress_that_the_held_shape_leaves_GPa": 1.0, "anions'_mean_tetragonal_shift_along_a_b_c_A": [0.08, 0.02, 0.02], "vacancies'_and_guest_anions'_sites": [{"what": "anion vacancy", "bonded_sites": ["Hf", "Hf", "Hf", "Y"], "nearest_dopant_A": 2.2, "nearest_vacancy_A": 3.6}, {"what": "anion vacancy", "bonded_sites": ["Hf", "Hf", "Hf", "Y"], "nearest_dopant_A": 2.2, "nearest_vacancy_A": 3.6}, {"what": "anion vacancy", "bonded_sites": ["Hf", "Hf", "Hf", "Y"], "nearest_dopant_A": 2.2, "nearest_vacancy_A": 5.7}], "effective_polar_frequency_per_cm": 246, "ions'_part_of_the_permittivity_33": {"linear": 23.3, "between fields of ±1 MV/cm": 32.9}}}, "monoclinic (P2₁/c)": {"mean_static_permittivity": {"r²SCAN+rVV10": 16.6, "r²SCAN": 17.0, "PBEsol": 17.5, "LDA": 16.7, "HSE06": 16.4}, "static_permittivity's_principal_values": {"r²SCAN+rVV10": [14.8, 17.1, 18.0], "r²SCAN": [15.1, 17.5, 18.4], "PBEsol": [15.6, 18.0, 19.0], "LDA": [14.9, 17.1, 18.1], "HSE06": [14.7, 16.8, 17.7]}, "mean_optical_permittivity": {"r²SCAN+rVV10": 4.38, "r²SCAN": 4.35, "PBEsol": 4.73, "LDA": 4.76, "HSE06": 4.08}, "Hill_bulk_and_shear_moduli_GPa": {"r²SCAN+rVV10": [185, 89]}, "gap_eV": {"r²SCAN+rVV10": 4.27, "r²SCAN": 4.32, "PBEsol": 3.78, "LDA": 3.75, "HSE06": 5.39}, "lattice_constants_A": {"r²SCAN+rVV10": [5.311, 5.171, 5.199], "r²SCAN": [5.334, 5.189, 5.208], "PBEsol": [5.313, 5.172, 5.197], "LDA": [5.259, 5.126, 5.156], "HSE06": [5.338, 5.198, 5.205]}, "what_explains_them_in_r²SCAN+rVV10": {"angles_deg": [90.0, 90.0, 98.6], "volume_per_cation_site_A3": 35.29, "density_g_per_cm3": 9.043, "by_element": {"Y": {"coordination": 6.5, "bond_A": 2.274, "bader_charge_e": 2.24, "mean_born_charge_e": 3.88, "shift_against_O_pm_per_MV_per_cm": 0.56}, "Hf": {"coordination": 6.4, "bond_A": 2.116, "bader_charge_e": 2.71, "mean_born_charge_e": 5.03, "shift_against_O_pm_per_MV_per_cm": 0.51}, "O": {"coordination": 3.3, "bond_A": 2.137, "bader_charge_e": -1.37, "mean_born_charge_e": -2.52}}, "largest_shear_stress_that_the_held_shape_leaves_GPa": 0.9, "vacancies'_and_guest_anions'_sites": [{"what": "anion vacancy", "bonded_sites": ["Hf", "Y", "Y"], "nearest_dopant_A": 2.0, "nearest_vacancy_A": 5.5}, {"what": "anion vacancy", "bonded_sites": ["Hf", "Hf", "Hf"], "nearest_dopant_A": 3.8, "nearest_vacancy_A": 5.2}, {"what": "anion vacancy", "bonded_sites": ["Hf", "Hf", "Hf"], "nearest_dopant_A": 3.6, "nearest_vacancy_A": 5.2}], "effective_polar_frequency_per_cm": 335, "ions'_part_of_the_permittivity_33": {"linear": 12.6, "between fields of ±1 MV/cm": 12.6}}}}, "changes": {"from": "HfO2, stress-free", "the polar phase's mean static permittivity": {"r²SCAN+rVV10": 3.4, "r²SCAN": 2.9, "PBEsol": 4.9, "HSE06": 3.2, "methods_agree_on_the_sign": "yes"}, "the polar phase's e33, in C/m²": {"r²SCAN+rVV10": 1.26, "r²SCAN": 1.16, "PBEsol": 1.45, "HSE06": 1.28, "methods_agree_on_the_sign": "yes"}, "the polar phase's d33 with its plane clamped, in pm/V": {"r²SCAN+rVV10": 3.05, "r²SCAN": 2.81, "PBEsol": 3.69, "HSE06": 3.05, "methods_agree_on_the_sign": "yes"}, "the tetragonal phase's mean static permittivity": {"r²SCAN+rVV10": -50.6, "r²SCAN": -93.2, "PBEsol": -53.9, "LDA": -26.8, "HSE06": -53.0, "methods_agree_on_the_sign": "yes"}, "the monoclinic phase's mean static permittivity": {"r²SCAN+rVV10": -0.7, "r²SCAN": -0.6, "PBEsol": -0.7, "LDA": -0.8, "HSE06": -0.6, "methods_agree_on_the_sign": "yes"}}, "r²SCAN+rVV10_structure_of_the_polar_phase": {"cell_A": [[10.413, 0.0, 0.0], [0.0, 10.192, 0.0], [0.0, 0.0, 10.24]], "fractional_positions": {"Y": "0.9979 0.0054 0.0016; 0.7616 0.4881 0.7346; 0.4865 0.7667 0.7322; 0.5022 0.5005 0.4938; 0.5010 0.2483 0.2461; 0.2677 0.4940 0.7492", "Hf": "0.9866 0.9856 0.5140; 0.0152 0.7476 0.7528; 0.0181 0.7529 0.2549; 0.9815 0.4974 0.9990; 0.9920 0.4818 0.4962; 0.0149 0.2598 0.7553; 0.9895 0.2555 0.2401; 0.7630 0.9864 0.7529; 0.7764 0.9891 0.2630; 0.7456 0.7729 0.0180; 0.7393 0.7507 0.5091; 0.7608 0.4880 0.2540; 0.7324 0.2641 0.0005; 0.7289 0.2480 0.5002; 0.4912 0.9941 0.9893; 0.5043 0.9921 0.4836; 0.5176 0.7552 0.2438; 0.4854 0.4937 0.0039; 0.5138 0.2558 0.7572; 0.2420 0.9933 0.7615; 0.2670 0.9851 0.2366; 0.2338 0.7524 0.9981; 0.2372 0.7672 0.5001; 0.2624 0.4981 0.2458; 0.2377 0.2654 0.0140; 0.2466 0.2648 0.4994", "O": "0.8615 0.8570 0.8799; 0.8818 0.8485 0.6314; 0.8765 0.8520 0.3842; 0.8855 0.8596 0.1375; 0.9130 0.6022 0.8379; 0.8457 0.5902 0.5597; 0.9386 0.5808 0.3174; 0.8164 0.5993 0.0804; 0.8730 0.3451 0.8754; 0.8897 0.3429 0.6172; 0.8589 0.3507 0.3723; 0.8797 0.3688 0.1207; 0.9257 0.0912 0.8102; 0.8219 0.0845 0.5768; 0.9338 0.0968 0.3508; 0.8426 0.1237 0.1144; 0.6187 0.8750 0.8781; 0.6321 0.8953 0.6161; 0.6246 0.8725 0.3742; 0.6434 0.9032 0.1308; 0.6215 0.6381 0.6273; 0.6724 0.6397 0.3466; 0.5773 0.6628 0.0719; 0.6162 0.3916 0.8788; 0.6327 0.3667 0.6236; 0.6242 0.3752 0.3710; 0.6331 0.3948 0.1235; 0.6746 0.1468 0.8313; 0.5560 0.1465 0.5854; 0.6492 0.1168 0.3520; 0.5851 0.1493 0.0666; 0.3500 0.8664 0.8761; 0.3664 0.9169 0.6095; 0.3762 0.8578 0.3634; 0.3920 0.8647 0.1197; 0.4415 0.5924 0.8421; 0.3549 0.6406 0.5894; 0.4281 0.5976 0.3070; 0.3192 0.5970 0.0774; 0.3708 0.3454 0.8846; 0.3784 0.3378 0.6253; 0.3533 0.3778 0.3772; 0.3740 0.3684 0.1266; 0.4160 0.0918 0.8221; 0.3492 0.1145 0.3863; 0.3494 0.1069 0.0986; 0.1114 0.8838 0.8706; 0.1285 0.8787 0.6298; 0.1221 0.9049 0.3762; 0.1431 0.8768 0.1287; 0.1666 0.6513 0.8424; 0.0888 0.6416 0.5840; 0.1787 0.6548 0.3390; 0.0687 0.6530 0.0852; 0.1142 0.3848 0.8813; 0.1298 0.3821 0.6197; 0.1115 0.3480 0.3737; 0.1237 0.3922 0.1269; 0.1605 0.1399 0.8734; 0.1243 0.1259 0.5994; 0.1190 0.1351 0.1519"}}, "notes_on_the_results": {"doubts": ["In every method the polar cell lies 40 to 42% of the way from the pure phase to the tetragonal phase, so its piezoelectric constants can be far from an undistorted one's.", "In every method the tetragonal cell has distorted with the cell's own period, and only 43 to 49% of the Hf and Zr that could have eight bonds keep them. That can halve its permittivity.", "The tetragonal phase's ions don't respond linearly to fields of ±1 MV/cm in r²SCAN+rVV10, so its linear values may hold only for much smaller ones."]}, "run_times": ["one phase's search with PET-MAD, and its r²SCAN+rVV10 relaxations in our DFT code, 3 runs (93 atoms): 1,507 to 3,630 s each on 4 vCPUs (AMD EPYC).", "one phase's search with PET-MAD, and its r²SCAN+rVV10 relaxations in our DFT code, 3 runs (93 atoms): 3,168 to 4,905 s each on 8 vCPUs (AMD EPYC).", "r²SCAN+rVV10 relaxations and responses to fields and strains, for 3 phases, in our DFT code (93 atoms): 3,729 s on 16 vCPUs (AMD EPYC).", "the phases relaxed again in r²SCAN, in our DFT code, with steps from PET-MAD (93 atoms): 176 s on 8 vCPUs (AMD EPYC).", "r²SCAN relaxations and responses to fields and strains, for 3 phases, in our DFT code (93 atoms): 1,673 s on 16 vCPUs (AMD EPYC).", "the phases relaxed again in PBEsol, in our DFT code, with steps from PET-MAD (93 atoms): 183 s on 8 vCPUs (AMD EPYC).", "PBEsol relaxations and responses to fields and strains, for 3 phases, in our DFT code (93 atoms): 1,289 s on 16 vCPUs (AMD EPYC).", "the phases relaxed again in LDA, in our DFT code, with steps from PET-MAD (93 atoms): 293 s on 8 vCPUs (AMD EPYC).", "LDA relaxations and responses to fields and strains, for 2 phases, in our DFT code (93 atoms): 561 s on 16 vCPUs (AMD EPYC).", "HSE06 relaxations and responses to fields and strains, for 3 phases, in our DFT code (93 atoms): 487 s on one H200."]}